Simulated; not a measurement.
{"formula": "Sb2Te", "space_group": "P-3m1", "property": "dilute substitutional solute", "of": {"solute": "Sr"}, "method": {"name": "r²SCAN+rVV10 supercell, relaxed in a fixed cell and corrected for its strain", "program": "dft", "known_error": "In pure non-magnetic metals, plain r²SCAN missed 22 measured heats of solution by 0.13 eV on average and up to 0.5, 32 changes of volume by 0.6 Å³ and up to 3.8, with transition metals' the worst, and 18 bindings with a vacancy by 0.07 eV and up to 0.2, and all three heats at saturation were 0.3 to 0.7 eV too high; no compound was checked."}, "notes": ["One atom of Sr took the place of one of Sb or Te in a supercell of 63 atoms that repeats every 11.4 Å, and the atoms were relaxed in the fixed cell. Each of five unlike sites was calculated.", "An element's sites are numbered in the order in which the structure lists them.", "The values leave out spin–orbit coupling."], "caution": "Some of these results are doubtful; see the notes after them.", "values": {"replaces": "Sb", "site": ["Sb", "2d", "1/3", "2/3", 0.11], "heat_of_solution_from_its_element_eV": -3.35, "chemical_potential_of_the_replaced_atom_for_that_heat_from_its_element_eV": 0.0, "heat_of_solution_at_saturation_eV": 0.52, "change_of_volume_Å3_per_solute_atom": 8.1}, "structure": {"cell": {"a": 4.31, "c": 17.787}, "sites": [["Sb", "2c", 0, 0, 0.3489], ["Sb", "2d", "1/3", "2/3", 0.11], ["Sb", "2d", "1/3", "2/3", 0.4343], ["Te", "1a", 0, 0, 0], ["Te", "2d", "1/3", "2/3", 0.7948]], "relaxed_in": "r²SCAN+rVV10", "starting_structure": "a calculated one from the Materials Project"}, "ground_state": {"method": "r²SCAN+rVV10", "program": "dft", "energy_above_hull_meV_per_atom": 6, "magnetic_order": "none"}, "notes_on_the_results": {"notes": ["Its heat of solution on Sb2 is −3.35 eV, counted from fcc Sr (space group Fm-3m, ferromagnetic in r²SCAN+rVV10, unlike the real metal; the moments lower that metal by about 8 meV per Sr atom), so dissolving it gives off heat. That is for the growth of the host that favours the solute most, with a chemical potential, counted from the element at 0 K, of 0.00 eV for Sb, in equilibrium with elemental Sb. The heat would be −1.66 eV on Sb1, −1.00 eV on Sb3, −0.97 eV on Te2 and −0.24 eV on Te1, in the growth that favours each. At saturation the heat on Sb2 is 0.52 eV, with chemical potentials, counted from the elements at 0 K, of −3.86 eV for Sr and 0.00 eV for Sb, in equilibrium with elemental Sb, solid Sb₈Te₉ and solid SrTe from the Materials Project. The higher the heat at saturation, the less dissolves.", "With the Sr on Sb2, relaxing moves the nearest atoms: 6 Te by 0.13 Å outwards on average. The Sr ends 0.08 Å off the site, and as nearest neighbours has 6 Te at 3.21 Å. By the cell's stress and the host's bulk modulus, each atom of Sr would swell the crystal by 8.1 Å³, or 25% of a mean atom's volume. The solute is set against the supercell relaxed without it, which lies 0.02 eV above the undistorted crystal. This state has no moments, and no run started with one on the solute.", "On Sb1 the Sr would change the volume by +10.0 Å³, ends 0.52 Å off the site, and has 3 Te at 3.28 Å and 3 Sb at 3.32 Å. On Sb3 it would change the volume by +5.4 Å³, and has 6 Sb at 3.28 Å. On Te2 it would change the volume by +4.3 Å³, ends 0.64 Å off the site, and has 6 Sb at 3.30 to 3.37 Å. On Te1 it would change the volume by +10.6 Å³, ends 1.30 Å off the site, and has 6 Sb at 3.18 to 3.59 Å and 2 Te at 3.33 Å.", "No site between the atoms was calculated. Each cell was relaxed again after the Sr had been pushed 0.3 Å off its place, so that no symmetry could hold it. That lowered the cell's energy by 0.60 eV for the lone Sr on Te1, and the results above are for that form. A lower form may still have been missed. Zero-point motion and the entropy of vibrations are left out.", "Only the neutral solute was calculated. The host's bands only touch or overlap slightly, so the real crystal may have a gap, and a charged solute may then cost less.", "The remaining notes are on the crystal's structure and ground state.", "The ground state's bands, in r²SCAN+rVV10, touch or overlap only slightly, and that functional can close a real gap."]}, "run_times": {"this_property": ["Choice of a supercell: 4 s on 16 vCPUs (Intel Xeon).", "r²SCAN+rVV10 single point, 3 runs (9 atoms, 168 k-points): 12 to 13 s each on 4 vCPUs (AMD EPYC), summing to 38 s.", "r²SCAN+rVV10 single point, 19 runs (63 atoms): from 33 s (9 k-points, spin-polarised) to 4.8 min (24 k-points, spin-polarised) on 16 vCPUs (AMD EPYC), summing to 29 min.", "r²SCAN+rVV10 relaxation in a fixed cell, 17 runs (63 atoms, 9 k-points): from 45 s (7 steps) to 3.4 min (spin-polarised, 6 steps) on 16 vCPUs (AMD EPYC), summing to 27 min.", "Together these used 15 vCPU-hours.", "Its runs, timed or not, include those on the perfect crystal, but not any shared ones behind its elements' energies and its competing phases."]}}